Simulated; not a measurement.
{"formula": "Mg4ZnSe5", "space_group": "R3m", "property": "Seebeck coefficient against doping and temperature", "of": {"carriers": "holes"}, "method": {"name": "Boltzmann equation at a constant relaxation time, on HSE06's bands with spin–orbit coupling, as our own script fitted them to its levels and r²SCAN's", "program": "The DFT code and BoltzTraP2 26.3.1", "known_error": "In our only tests with gaps over 1 eV in r²SCAN, on three oxides and TiCoSb, whose gaps reach 2.2 eV, it fell short of all 14 measured coefficients, typically by a third. Our checks add no k-points between the lines that a note describes, so a value can occasionally be off by several times what they show, above all where many bands cross near an edge, as in a supercell."}, "notes": ["Each mass is that of one parabolic band with as many holes and the same conductivity or Seebeck coefficient.", "While one sign of carrier conducts, the coefficient depends on how the relaxation time changes with energy, and not on its length. The second set of values has scattering in proportion to the density of states, which in doped crystals missed measurements by more, nearly always falling short, and sometimes had the wrong sign.", "Doping only moves the Fermi level in the static crystal's bands, which is crude at 10²¹ per cm³. Phonon drag and polarons are left out, and whether the crystal can be so doped or so heated isn't calculated.", "The remaining notes are on the crystal's structure and ground state.", "The gap in r²SCAN+rVV10 is typically 20 to 30% too narrow, by our tests."], "caution": "Some of these results are doubtful; see the notes after them.", "structure": {"cell": {"a": 4.146, "c": 50.966}, "sites": [["Mg", "3a", 0, 0, 0], ["Mg", "3a", 0, 0, 0.1979], ["Mg", "3a", 0, 0, 0.4011], ["Mg", "3a", 0, 0, 0.5989], ["Zn", "3a", 0, 0, 0.7994], ["Se", "3a", 0, 0, 0.1475], ["Se", "3a", 0, 0, 0.3508], ["Se", "3a", 0, 0, 0.5486], ["Se", "3a", 0, 0, 0.7514], ["Se", "3a", 0, 0, 0.9497]], "relaxed_in": "r²SCAN+rVV10", "starting_structure": "a calculated one from the Alexandria database"}, "values": {"net_doping_per_cm3": [1e+18, 1e+19, 1e+20, 1e+21], "seebeck_coefficient_microvolt_per_K": {"300 K": [456, 261, 103, 41], "600 K": [572, 376, 199, 91], "900 K": [657, 460, 274, 140]}, "seebeck_coefficient_with_scattering_by_density_of_states_microvolt_per_K": {"300 K": [417, 219, 40, 9], "600 K": [500, 302, 118, 25], "900 K": [564, 366, 176, 48]}, "seebeck_coefficient_by_axis_microvolt_per_K": {"a": {"300 K": [454, 258, 97, 40], "600 K": [566, 370, 192, 89], "900 K": [651, 454, 268, 138]}, "c": {"300 K": [null, 525, 263, 50], "600 K": [703, 502, 290, 107], "900 K": [735, 536, 335, 154]}}, "conductivity_over_relaxation_time_1e18_per_ohm_m_s": {"300 K": [0.031, 0.3, 2.1, 12], "600 K": [0.021, 0.2, 1.8, 12], "900 K": [0.016, 0.16, 1.5, 12]}, "conductivity_over_relaxation_time_by_axis_1e18_per_ohm_m_s": {"a": {"300 K": [0.047, 0.45, 3.1, 17], "600 K": [0.03, 0.29, 2.5, 16], "900 K": [0.022, 0.22, 2.1, 16]}, "c": {"300 K": [null, 0.0098, 0.23, 4.0], "600 K": [0.0029, 0.029, 0.35, 4.1], "900 K": [0.0036, 0.036, 0.38, 4.1]}}, "fermi_level_below_the_valence_band_top_eV": {"300 K": [-0.09, -0.02, 0.06, 0.26], "600 K": [-0.23, -0.11, 0.02, 0.24], "900 K": [-0.41, -0.23, -0.04, 0.21]}, "conductivity_mass_in_electron_masses": {"300 K": [0.9, 0.94, 1.3, 2.3], "600 K": [1.4, 1.4, 1.6, 2.3], "900 K": [1.7, 1.8, 1.9, 2.4]}, "seebeck_mass_in_electron_masses": {"300 K": [0.75, 0.74, 0.8, 1.4], "600 K": [0.92, 0.93, 1.0, 1.6], "900 K": [1.2, 1.2, 1.3, 1.8]}, "highest_power_factor_over_relaxation_time_1e10_W_per_m_K2_s": {"300 K": 2.7, "600 K": 9.9, "900 K": 23}, "doping_at_that_power_factor_per_cm3": {"300 K": 3e+20, "600 K": 1e+21, "900 K": 1e+21}, "seebeck_coefficient_at_that_power_factor_microvolt_per_K": {"300 K": 71, "600 K": 91, "900 K": 140}, "with_a_coefficient_of_at_least_100_microvolt_per_K": {"highest_power_factor_over_relaxation_time_1e10_W_per_m_K2_s": {"300 K": 2.5, "600 K": 9.4}, "doping_at_that_power_factor_per_cm3": {"300 K": 3e+19, "600 K": 7e+20}, "seebeck_coefficient_at_that_power_factor_microvolt_per_K": {"300 K": 167, "600 K": 101}}, "gap_of_these_bands_eV": 2.93}, "ground_state": {"method": "r²SCAN+rVV10", "program": "dft", "energy_above_hull_meV_per_atom": 30, "magnetic_order": "none"}, "notes_on_the_results": {"notes": ["The bands are r²SCAN's, corrected by a fit to HSE06's own levels at 34 k-points. Near the edges the fit misses a point that is left out of it by about 2 meV, on average.", "The bands have a gap of 2.93 eV, against a gap of 2.47 eV in r²SCAN with spin–orbit coupling.", "The sums count the calculated bands' states within 1.2 eV of the band edges, with BoltzTraP2's limit on the Fermi function's argument (fd._FD_XMAX) set to 60. For the second set, our script finds the mean squared velocity at each energy in bins of 0.005 meV, on up to eight randomly shifted k-meshes.", "BoltzTraP2 interpolated the bands from 405 k-points that symmetry leaves distinct, and misses further points near the edges by about 1 meV. The crystal's lattice planes lie up to 17.0 Å apart, so each k-point near a band edge was put on a line of 16 across the zone, at right angles to those planes. As a check, the sums were repeated with lines of half as many, and with a Fourier series that is smoother from one line to the next, each time with other random shifts. That changes the given tables of Seebeck coefficients and conductivities by 2% or less, with a coefficient's size taken as at least 86 μV/K and at most 500. The values along an axis are null wherever it conducts under 2% as well as the best, since the fit's errors of a few meV can exceed the bands' own dispersion along it.", "The values without an axis are for grains of all orientations side by side. It can conduct under 5% as well along c as it does at best, so the coefficient there is of little use.", "The highest power factor is sought among the dopings of 10¹⁷ to 10²¹ per cm³ that give the coefficient the carriers' own sign, and leave the Fermi level within 0.5 eV of the gap. At 600 and 900 K it is still rising at one of those limits. At 300 and 600 K its coefficient is under 100 μV/K in size, so the carriers' own conduction of heat would leave a poor thermoelectric."]}, "run_times": {"this_property": ["r²SCAN single point, 2 runs (10 atoms): 6 s (49 k-points) and 10 s (196 k-points) on 4 vCPUs (AMD EPYC 9R45).", "r²SCAN single point with band energies, 2 runs (10 atoms, 49 k-points): 6 s (bands at 3 k-points) and 13 s (bands at 28 k-points) on 4 vCPUs.", "r²SCAN+SOC single point with band energies, 7 runs (10 atoms, 49 k-points): from 12 s (bands at 21 k-points) to 62 s (bands at 88 k-points) on 16 vCPUs, summing to 4.1 min.", "r²SCAN+SOC single point with band energies (10 atoms, 49 k-points, bands at 4 k-points): 23 s on 4 vCPUs (Intel Xeon 6975P-C).", "Gaussian-process model of a hybrid's correction to the bands, 3 runs: 1 to 2 s each on 4 vCPUs, summing to 4 s.", "HSE06+SOC single point with band energies (10 atoms, 16 k-points, bands at 18 k-points, light settings): 3.8 min on 16 vCPUs (AMD EPYC).", "HSE06+SOC single point with band energies (10 atoms, 16 k-points, bands at 12 k-points, light settings): 4.3 min on 16 vCPUs (AMD EPYC).", "BoltzTraP2, band interpolation and Boltzmann transport, 3 runs (10 atoms, 28 bands): from 19 s (209 irreducible k-points) to 41 s (405 irreducible k-points) on 4 vCPUs (AMD EPYC), summing to 94 s.", "Together these used 3.4 vCPU-hours."]}}